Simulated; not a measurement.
{"formula": "K4Ti2(O2)2F8·H2O", "space_group": "C2/c", "property": "orbital make-up of the electronic states", "method": {"name": "r²SCAN, with Löwdin's projections of the states", "program": "our DFT code", "known_error": "In our tests on 61 crystals, our DFT code and VASP agreed within 0.05 eV on a centre and 1 point on a share nine times in ten, but another choice of orbitals often changes a share by 10 to 60% of itself, and typically moves a centre by 0.1 eV, or by 0.3 for an early metal's d and 0.7 for a metal's p."}, "notes": ["Our DFT code projects the states on free atoms' orbitals, made orthogonal by Löwdin's method, and our own script averages over energy, so counts and shares are approximate.", "A shell's centre is the mean energy of the middle 80% of its filled states, over all its element's atoms, and its marks are the means around their 10% and 90% points. Its count includes its share of the bonds, so a formally empty shell has one too.", "What a shell has below the lowest energy that is counted, as in the 2s bands of N, O and F, is left out, so its count can be short.", "Energies are from the valence-band top, and states are counted down to −12 eV, or −17 for K 3p. A shell may have gaps between its marks, so its centre is a mean and needn't be a level. Weight in a distant band can pull a mark far out, and the centre too.", "The shares of the highest filled and the lowest empty state are means over any states that are degenerate with them. Those within 0.3 eV can differ, since a flatter band nearby can outweigh that state.", "The rest of the states lies in shells that aren't named, such as most elements' outer s, or in no orbital, as between the atoms. Most metals' empty p shells aren't projected on, so their neighbours' counts and shares take in part of that weight.", "The remaining notes are on the crystal's structure and ground state.", "In a wide-gap oxide of Ti, V, Nb, Ta, Mo or W, the gap in r²SCAN is typically 0 to 15% below the measured edge of absorption, by our tests."], "caution": "The crystal's structure or ground state is in some doubt; see the notes after the results.", "structure": {"cell": {"a": 17.396, "b": 6.557, "c": 12.321, "beta": 119.72}, "sites": [["K", "8f", 0.0723, 0.24, 0.1222], ["K", "8f", 0.1717, 0.2554, 0.8235], ["Ti", "8f", 0.1733, 0.3369, 0.5324], ["O", "4e", 0, 0.9783, 0.25], ["O", "8f", 0.0827, 0.3567, 0.5746], ["O", "8f", 0.1064, 0.1474, 0.5673], ["H", "8f", 0.0429, -0.0722, 0.8112], ["F", "8f", 0.0966, 0.3265, 0.3565], ["F", "8f", 0.1636, 0.3693, 0.0232], ["F", "8f", 0.2296, 0.0793, 0.514], ["F", "8f", 0.2339, 0.1384, 0.3016]], "relaxed_in": "r²SCAN", "starting_structure": "a measured one from the Crystallography Open Database"}, "values": {"filled_shells": {"K 3p": {"electrons_per_atom": 6.0, "centre_eV": -11.81, "lower_mark_eV": -11.9, "upper_mark_eV": -11.7}, "Ti 3d": {"electrons_per_atom": 1.8, "centre_eV": -4.24, "lower_mark_eV": -5.6, "upper_mark_eV": -1.2}, "O 2p": {"electrons_per_atom": 4.5, "centre_eV": -3.53, "lower_mark_eV": -6.3, "upper_mark_eV": -0.2}, "H 1s": {"electrons_per_atom": 0.4, "centre_eV": -7.68, "lower_mark_eV": -8.0, "upper_mark_eV": -5.1}, "F 2p": {"electrons_per_atom": 5.6, "centre_eV": -3.89, "lower_mark_eV": -5.3, "upper_mark_eV": -2.9}}, "shares_within_0.3_eV_of_the_valence_band_top_percent": {"O 2p": 92, "Ti 3d": 4, "F 2p": 3, "the rest": 1}, "shares_within_0.3_eV_of_the_conduction_band_bottom_percent": {"Ti 3d": 82, "F 2p": 9, "O 2p": 6, "the rest": 3}, "shares_of_the_highest_filled_state_percent": {"O 2p": 92, "Ti 3d": 4, "F 2p": 3, "the rest": 1}, "shares_of_the_lowest_empty_state_percent": {"Ti 3d": 83, "F 2p": 8, "O 2p": 6, "the rest": 3}}, "ground_state": {"method": "r²SCAN", "program": "our DFT code", "energy_above_hull_meV_per_atom": 83, "magnetic_order": "none"}, "notes_on_the_results": {"notes": ["The highest energy at which K 3p holds most of the states is −11.63 eV, and the next band begins 3.65 eV above that.", "The remaining notes are on the crystal's structure and ground state.", "The crystal's relaxation moved far from the starting structure."]}, "run_times": {"this_property": ["Our DFT code, r²SCAN single point with density of states (42 atoms, 5×5×5 k-mesh, 10×10×10 k-mesh for the density of states): 13 min on 16 vCPUs (AMD EPYC)."]}}